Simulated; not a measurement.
{"formula": "Co2Pd4As3", "space_group": "Amm2", "property": "orbital make-up of the electronic states", "method": {"name": "r²SCAN, with Löwdin's projections of the states", "program": "our DFT code", "known_error": "In our tests on 61 crystals, our DFT code and VASP agreed within 0.05 eV on a centre and 1 point on a share nine times in ten, but another choice of orbitals often changes a share by 10 to 60% of itself, and typically moves a centre by 0.1 eV, or by 0.3 for an early metal's d and 0.7 for a metal's p."}, "notes": ["Our DFT code projects the states on free atoms' orbitals, made orthogonal by Löwdin's method, and our own script averages over energy, so counts and shares are approximate.", "A shell's centre is the mean energy of the middle 80% of its filled states, over all its element's atoms, and its marks are the means around their 10% and 90% points. Its count includes its share of the bonds, so a formally empty shell has one too.", "Energies are from the Fermi level, and states are counted down to −12 eV, or −17 for As 4s and As 4p. A shell may have gaps between its marks, so its centre is a mean and needn't be a level. Weight in a distant band can pull a mark far out, and the centre too.", "Densities of states are of both spins, and are converged to about 5%, except beside narrow peaks and in dips. Those at the Fermi level are averaged over about 0.1 eV, so beside a steep edge they take in its tail.", "The rest of the states lies in shells that aren't named, such as most elements' outer s, or in no orbital, as between the atoms. Most metals' empty p shells aren't projected on, so their neighbours' counts and shares take in part of that weight.", "The remaining notes are on the crystal's structure and ground state.", "r²SCAN puts the magnetic metals Cr, Fe and Co too low in energy beside many of their compounds, so one that has been made can seem unstable, most of all where that element is among its competing phases."], "structure": {"cell": {"a": 3.687, "b": 10.706, "c": 6.424}, "sites": [["Co", "4d", 0, 0.1291, 0], ["Pd", "2a", 0, 0, 0.3891], ["Pd", "2b", 0.5, 0, 0.7251], ["Pd", "4e", 0.5, 0.1994, 0.3347], ["As", "2b", 0.5, 0, 0.1056], ["As", "4d", 0, 0.1751, 0.6469]], "relaxed_in": "r²SCAN", "starting_structure": "a calculated one, made by putting other elements into a structure from the Materials Project or the Crystallography Open Database and relaxing it with the learned potential PET-OMat"}, "values": {"filled_shells": {"Co 3d": {"electrons_per_atom": 8.0, "centre_eV": -1.74, "lower_mark_eV": -4.1, "upper_mark_eV": -0.7}, "Pd 4d": {"electrons_per_atom": 9.2, "centre_eV": -3.55, "lower_mark_eV": -5.8, "upper_mark_eV": -1.6}, "As 4s": {"electrons_per_atom": 1.6, "centre_eV": -12.58, "lower_mark_eV": -13.5, "upper_mark_eV": -6.4}, "As 4p": {"electrons_per_atom": 3.6, "centre_eV": -5.19, "lower_mark_eV": -7.1, "upper_mark_eV": -1.6}}, "states_at_the_fermi_level_per_eV_per_atom": 0.32, "mean_states_per_eV_per_atom_in_ranges_from_the_fermi_level": {"−1.5 to 0 eV": 0.89, "−0.3 to 0 eV": 0.25, "0 to 0.3 eV": 0.47, "0 to 1.5 eV": 0.48}, "shares_at_the_fermi_level_percent": {"Co 3d": 43, "Pd 4d": 25, "As 4p": 21, "As 4s": 5, "the rest": 6}, "states_at_the_fermi_level_per_eV_per_atom_of_its_element": {"Co 3d": 0.62, "Pd 4d": 0.18, "As 4s": 0.048, "As 4p": 0.2}}, "ground_state": {"method": "r²SCAN", "program": "our DFT code", "energy_above_hull_meV_per_atom": 49, "magnetic_order": "none"}, "notes_on_the_results": {"notes": ["Within 1.5 eV of the Fermi level the density of states, per eV and atom and averaged over about 0.1 eV, is highest (1.53) at −1.10 eV. Within 1.5 eV of the Fermi level it is lowest (0.22) at −0.25 eV."]}, "run_times": {"this_property": ["Our DFT code, r²SCAN single point with density of states (9 atoms, 490 k-points, 2,592-point k-mesh for the density of states): 52 s on 16 vCPUs (AMD EPYC)."]}}